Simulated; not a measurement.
{"formula": "NaCuZrSe3", "space_group": "Pnma", "property": "spin–orbit splittings at the band edges", "method": {"name": "r²SCAN with spin–orbit coupling", "program": "dft", "known_error": "In our tests on 11 semiconductors with no atom heavier than tellurium, r²SCAN's split-off energies were typically 5% under the measured ones (in Carrier and Wei, arXiv:cond-mat/0403409), while its gaps are usually too narrow, and its spin splittings have had only one test against measurement (Sakano et al., arXiv:1205.3005)."}, "notes": ["The bands, and so the gap, were made self-consistent with spin–orbit coupling, with no atom moved.", "The crystal has an inversion, which with time reversal keeps every level twofold, so no band's spins are split.", "The remaining notes are on the crystal's structure and ground state.", "r²SCAN puts Cu's and Ag's filled d levels too high, so such a compound's gap is typically 0.6 to 1.1 eV too narrow, and can close."], "structure": {"cell": {"a": 13.595, "b": 3.852, "c": 10.323}, "sites": [["Na", "4c", 0.2281, 0.25, 0.0443], ["Cu", "4c", 0.493, 0.25, 0.5907], ["Zr", "4c", 0.0099, 0.25, 0.3218], ["Se", "4c", 0.1037, 0.25, 0.5643], ["Se", "4c", 0.3633, 0.25, 0.7512], ["Se", "4c", 0.3955, 0.25, 0.3826]], "relaxed_in": "r²SCAN", "starting_structure": "a calculated one from the Materials Project"}, "values": {"r²SCAN_gap_without_the_coupling_eV": 0.51, "r²SCAN_gap_with_the_coupling_eV": 0.49, "valence_top_at": "Γ", "conduction_bottom_at": "Γ", "valence_spin_splitting_meV": 0, "valence_spin_splitting_coefficient_α_eV_Å": 0, "conduction_spin_splitting_meV": 0, "conduction_spin_splitting_coefficient_α_eV_Å": 0}, "measured": ["Measured: band gap 1.0 eV (powder, diffuse reflectance).", "Measured: optical gap 1.0 eV (at an unstated temperature, by diffuse reflectance, on a powder)."], "ground_state": {"method": "r²SCAN", "program": "dft", "energy_above_hull_meV_per_atom": 0, "magnetic_order": "none"}, "notes_on_the_results": {"notes": ["Without the coupling, neither edge is a threefold level that lies clear of the other bands, so no split-off energy is given."]}, "run_times": {"this_property": ["r²SCAN+SOC single point with band energies (24 atoms, 36 k-points, with a search for the band edges over many further k-points): 46 s on 16 vCPUs (AMD EPYC)."]}}